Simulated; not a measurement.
{"film": "amorphous In–Mg–Zn oxide (In:Mg:Zn = 3:1:2)", "defect": "an oxygen vacancy", "series": "Oxygen vacancies in amorphous In–Mg–Zn oxide (In:Mg:Zn = 3:1:2), from site to site", "method": "Plane-wave PAW DFT in our DFT code, at the one k-point (¼, ¼, ¼) and at the film's own fixed lattice. r²SCAN found the structures, with the middle of a smooth cutoff at 330 eV in the searches and then at 540 eV. HSE06, DD-PBE0 and HISS are single points at those structures, at 510 eV. DD-PBE0 has 1/ε∞ = 0.265 of exact exchange, by the film's calculated ε∞, and HISS is a double range-separated hybrid. An even number of electrons was relaxed without spin, and then tested for a lower magnetic state in r²SCAN, but in the hybrids only at saddles with a narrow gap. \"HSE06, relaxed\" is no single point, but has each structure converged again in HSE06. At each charge DFT relaxed starting structures about the site, and for a full shell that stayed there a learned potential proposed more. The lowest form at the site was taken, which needn't be the lowest in the cell. Where hops were searched, it then settled, step by step, into any lower minimum that it reaches with its electrons kept, either over less than 0.2 eV or, if that minimum is no hop away, by a way no higher than its lowest hop. Values are for the settled form unless they say otherwise. A vacancy lies at that O site of the perfect film which is left over when all O are matched to those by the least movement, so it can move while trapped electrons stay on some of the same metals. An ionised one often settles at another site, and its main level then includes that move. Annealing, which wasn't done, would let an ionised one find lower sites and the glass close up further about it, and so raise its levels. Where no other start held two electrons, some moved metals or an O by 1 to 3 Å to make room for them, and how fast such a form arises is unknown. A formation energy has the Fermi level at the conduction edge, counts O from ½O₂ and H from ½H₂ at rest, and has Kumagai and Oba's correction for a charge's images. A level (q/q′) is the Fermi level at which those charges tie. Levels are counted from the same method's conduction edge in the perfect cell, with its atoms at rest, so a negative one is in the gap and a positive one in the band. That edge is at Γ, from a 2×2×2 mesh. Electrons that spread over more than a quarter of the atoms are the band's, and give no value. Atoms' shares and charges, lengths and harmonic wavenumbers are r²SCAN's. A free energy adds the ideal gas and three modes for each atom that comes or goes, and no other change in the film's vibrations or edges. To see whether the glass itself had relaxed, each full shell's form was undone, with any missing O put back in the best of up to 25 holes. A form one hop away wasn't, and may include such a gain. It's the end of one of the lowest few hops, and others may end lower. A metal counts as bonded to O and to H within 2.65 and 2.45 Å for In, 2.65 and 2.45 Å for Mg and 2.5 and 2.25 Å for Zn. A bond to O is broken or made if it passes that by 0.15 Å on both sides. Coordinates are in Å from the O, the vacant site, the H or the middle of two H.", "film's_making": "The film is modelled by 6 cubic and periodic cells of 162 atoms, with no surface and no hydrogen of their own. They're fully oxidised (In at +3, Mg at +2, Zn at +2), so no cation dopes them, and they have no carriers. A learned potential cooled each from a melt, at 30 K/ps from 1,900 to 700 K, at no pressure. Its cations began mixed at random, and cells so small can't show whether they would separate. 1 more of this film's cells was dropped for beginning to crystallise. r²SCAN relaxed the cells to zero pressure, though a cube keeps a shear stress, mostly of 1 to 2 GPa, and aged them: it put a vacancy (neutral, and +2) or a proton at each O, or a hydride beside each metal atom, relaxed, undid that and relaxed again, and kept forms that were over 0.04 eV lower with no O–O or metal–metal bond. A wider search can still find lower ones. A sputtered or ALD film isn't made so, and its structure may differ.", "known_errors": "A random sample of defects was repeated, across some tens of amorphous oxides of In or Sn with various other cations. At the same structures, 34 r²SCAN levels differed in VASP by 0.03 eV, and 70 formation energies by 0.05 (root mean squares; 2 and 4% of the gap). From each method's conduction edge, 136 levels lay on average 0.53 eV higher in r²SCAN than in the RPA with G₀W₀'s edge, and 0.38 higher in HSE06 (20 and 14% of G₀W₀'s gap). DD-PBE0's and HISS's differed from the RPA's by 2 and 4% of it (root mean squares), though their gaps are 19 and 23% wider. None of those was a one-electron level, or that of a hydroxyl's own search. The following tests are of the same methods in amorphous In–Ga–Zn oxides, and not in this film. At 34 sites r²SCAN's search was repeated with twice the effort and another seed. Of their 60 forms, 49 kept their energy within 0.05 eV. Seven came out lower, by up to 0.4 eV (about 30% of r²SCAN's gap), and four higher, by up to 0.75. Forms in five compositions were relaxed again in cells eight times as large, in r²SCAN at the lower cutoff and with no new search. Some bare vacancies then gave their electrons to the band, and fell by 0.4 to 1.5 eV (30% of r²SCAN's gap or more), so the small cell can hold forms that a film wouldn't. They were all three neutral ones whose filled level lay within 0.3 eV of the conduction edge, three of 13 from there to 0.7, and seven of nine at +1 within 0.6, but none of 13 deeper forms. With electrons kept at the defect, 39 levels moved by 0.05 eV (root mean square; 4% of that gap), and 81 formation energies by 0.06, but 20 others, in which more than five atoms move over 0.5 Å, by 0.18 (15%). Where the ionised vacancy barely stays at its site, how far it settles depends on the search. ", "lab_check": "Nothing that this method gives for defects in this film has been checked against measurements. Against six measured amorphous oxides with Sn or Mg, HSE06's gaps were on average 31% too narrow, and HISS's and DD-PBE0's 12 and 15% off (root mean squares). What follows is of the same method in oxides of In, Ga and Zn alone. We found no measured thermodynamic level or formation energy of this defect in an amorphous film, so those and their trends with composition are unchecked. In crystalline ZnO, each method makes the vacancy deep, with no stable +1 charge, as is observed. Its filled level's depth there was 32% (1.0 eV) less than its absorption peak's energy in HSE06, which misses our bar of 0.8 eV, and 9 to 11% less in DD-PBE0 and HISS. With no bar set, 53 neutral vacancies' filled levels in amorphous InGaZnO₄ were compared with the mean optical depths of states in two sorts of transistor, which were put down to vacancies only by comparison with DFT. On average HSE06's were 17 and 31% too shallow, DD-PBE0's 36 and 13% too deep, and HISS's within 15%. HSE06's gap of amorphous InGaZnO₄ is 21% under measured ones, and DD-PBE0's and HISS's are 8 to 9% over.", "cell": {"atoms": "In36 Mg12 Zn24 O90", "side_Å": 12.73, "film's_density_g/cm³": 5.93}, "site": "cell 3, site 80 (In3Zn), an O that was chosen at random, apart from its cell's others", "that_O_in_the_perfect_film": {"its_metals_(and_how_many_O_each_has)": "Zn at 2.04 Å (5 O), In at 2.09 Å (5 O), In at 2.22 Å (5 O), In at 2.28 Å (6 O)", "Bader_charge_e": -1.29, "electron's_potential_energy_over_the_mean_at_O_eV": 0.04, "atoms_within_3.5_Å_xyz": "O 0.00 0.00 0.00; Zn 1.20 1.54 -0.57; In 0.18 0.09 2.08; In 0.81 -2.05 -0.25; In -2.04 -0.79 -0.66; O 0.63 -2.03 1.89; O 1.29 0.63 -2.46; O -0.52 -2.12 -1.91; O -1.16 1.94 1.91; O -1.73 0.24 -2.47; O -2.02 -2.07 0.95; Zn -0.06 -0.60 -3.08; O 2.80 -1.42 -0.54; O 2.24 0.42 2.25; O -0.13 3.06 -1.02; O -3.12 1.10 -0.38; In -1.90 2.28 -1.72"}, "cell's_gap_eV": {"r²SCAN": 1.0, "HSE06": 2.03, "DD-PBE0": 2.86, "HISS": 2.89, "HSE06, relaxed": 2.09}, "calculated_static_permittivity_in_the_correction": 13.3, "charges": [{"charge": "+2", "starting_structures": "30, of which 2 went to another place or bonding", "film's_change": {"furthest_move": "Zn by 0.46 Å"}, "atoms_within_3.5_Å_xyz": "In 0.27 0.19 2.28; In 0.92 -2.21 -0.36; Zn 1.47 1.89 -0.73; O 0.61 -1.80 1.67; In -2.29 -0.94 -0.78; O -1.09 1.77 1.78; O 1.27 0.65 -2.35; O -0.52 -2.04 -1.82; O -1.73 0.22 -2.44; O -2.10 -2.02 0.94; O -0.16 2.92 -0.96; Zn -0.07 -0.59 -3.08; O 2.79 -1.36 -0.55; O 2.29 0.48 2.21; O -3.15 1.03 -0.38; In -1.94 2.25 -1.70", "formation_energy_eV": {"r²SCAN": 3.47, "HSE06": 3.51, "DD-PBE0": 4.25, "HISS": 4.51, "HSE06, relaxed": 3.55}, "of_which_the_images'_correction_in_r²SCAN_eV": 0.43, "a_lower_form_one_hop_away": {"hop": "the vacancy moves", "barrier_in_r²SCAN_eV": 0.44, "formation_energy_eV": {"r²SCAN": 1.72, "HSE06": 1.76, "DD-PBE0": 2.5, "HISS": 2.67, "HSE06, relaxed": 1.8}}}, {"charge": "+1", "starting_structures": "5, of which 5 gave electrons to the conduction band", "no_form": "r²SCAN found none here, and the hybrids weren't tried."}, {"charge": "0", "starting_structures": "37", "trapped_electrons": {"of_the_highest_filled_level": "In with 4 O has 19% (and gains 0.66 e), Zn with 4 O has 10% (and gains 0.20 e), In with 5 O has 4% (and gains 0.12 e)", "closest_of_those_metals": "In–Zn at 2.94 Å, against 3.19 in the perfect film"}, "film's_change": {"furthest_move": "O by 0.82 Å", "move_over_0.5_Å": "3 O and 1 Zn", "bonds_broken": "2 Zn–O", "bonds_made": "1 Mg–O and 1 Zn–O"}, "atoms_within_3.5_Å_xyz": "In 0.15 0.15 1.73; Zn 1.29 1.64 -0.53; In 0.87 -2.23 -0.37; In -2.22 -0.88 -0.67; O 0.56 -1.99 1.68; O 1.23 0.70 -2.35; O -0.58 -2.07 -1.83; O -1.75 0.26 -2.39; O -1.23 2.04 1.81; Zn -0.10 -0.58 -3.05; O 2.22 0.38 2.25; O 2.78 -1.44 -0.59; O -2.20 -2.13 0.96; O -3.19 1.07 -0.37; O -0.18 3.21 -1.12; In -1.99 2.28 -1.68", "trapped_electrons'_Kohn–Sham_level_eV": {"r²SCAN": -0.1, "HSE06": -0.45, "DD-PBE0": -1.15, "HISS": -0.76, "HSE06, relaxed": -0.67}, "formation_energy_eV": {"r²SCAN": 3.79, "HSE06": 3.55, "DD-PBE0": 3.63, "HISS": 4.09, "HSE06, relaxed": 3.53}, "a_lower_form_one_hop_away": {"hop": "the vacancy moves", "barrier_in_r²SCAN_eV": 1.13, "formation_energy_eV": {"r²SCAN": 3.26, "HSE06": 3.11, "DD-PBE0": 3.16, "HISS": 3.59, "HSE06, relaxed": 3.1}}}], "level_(+2/0)_from_the_conduction_edge_eV": {"r²SCAN": 0.16, "HSE06": 0.02, "DD-PBE0": -0.31, "HISS": -0.21, "HSE06, relaxed": -0.01}, "that_level_with_the_lower_forms_one_hop_away_eV": {"r²SCAN": 0.77, "HSE06": 0.67, "DD-PBE0": 0.33, "HISS": 0.46, "HSE06, relaxed": 0.65}, "stable_charge_at_the_conduction_edge,_before_any_hop": {"r²SCAN": "+2", "HSE06": "+2", "DD-PBE0": "0", "HISS": "0", "HSE06, relaxed": "0"}, "those_methods_agree_on_it": false, "notes": ["At charge 0, in r²SCAN, the highest filled level lies over the conduction edge or within 0.3 eV of it, so in a larger cell the band may take its electrons.", "At charge 0, r²SCAN's search found a way under 0.2 eV high on which it gives electrons to the conduction band.", "In DD-PBE0, HISS and relaxed HSE06, the other charge is the stable one after that hop."], "note_on_the_runs": "A run of rough relaxations has up to four, with the time of all and the steps of the longest.", "run_times": ["rough r²SCAN relaxations of a search, in our DFT code, 33 runs (161 to 162 atoms): 86 to 1,773 s each on 4 vCPUs (AMD EPYC, Intel Xeon).", "relaxations with a learned potential, and not DFT, 2 runs (161 atoms): 3 to 5 s each on one shared H100.", "r²SCAN relaxation and single point, in our DFT code, 4 runs (161 to 162 atoms): 155 to 551 s each on 8 vCPUs (AMD EPYC, Intel Xeon).", "single points in HSE06, DD-PBE0, HISS, with the search for lower states, in our DFT code, 3 runs (161 to 162 atoms): 712 to 1,266 s each on 16 vCPUs (AMD EPYC, Intel Xeon).", "HSE06 relaxation and single point, in our DFT code, 3 runs (161 to 162 atoms): 341 to 396 s each on 16 vCPUs (AMD EPYC).", "the molecule O₂ in each method, in our DFT code (2 atoms): 48 s on one H200.", "r²SCAN force constants by finite differences, in our DFT code (162 atoms): 245 s on 8 vCPUs (Intel Xeon).", "single points in r²SCAN, HSE06, DD-PBE0, HISS, with the search for lower states, in our DFT code (162 atoms): 4,771 s on 32 vCPUs (Intel Xeon).", "single points in HSE06, with the search for lower states, in our DFT code (162 atoms): 46 s on one H100."]}